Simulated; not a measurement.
{"formula": "Ca4InGe4", "space_group": "C2/c", "property": "Bader charges", "method": {"name": "r²SCAN, with Bader's analysis of the density", "program": "our DFT code", "known_error": "In our tests on over 100 crystals, our DFT code's and VASP's mean charges of an element differed by 0.01 e in the median, and by about 0.3 e at most, in perchlorates, where our DFT code's match a calculation with all the electrons."}, "notes": ["A Bader charge is not an oxidation state: in a salt it's usually smaller, and in an alloy it also counts how the atoms share the space.", "Our own script averages the atoms' charges, and gives any maximum of the density on a bond between two like atoms of a non-metal or metalloid to those atoms.", "Electrons between the atoms, as in an electride, count as an atom's unless the density has a maximum there."], "structure": {"cell": {"a": 18.486, "b": 5.81, "c": 8.32, "beta": 99.4}, "sites": [["Ca", "8f", 0.0777, 0.1417, 0.124], ["Ca", "8f", 0.1941, 0.3691, 0.7993], ["In", "4e", 0, 0.6543, 0.25], ["Ge", "8f", 0.0843, 0.3609, 0.4776], ["Ge", "8f", 0.1947, 0.1259, 0.4415]], "relaxed_in": "r²SCAN", "starting_structure": "a calculated one from the Materials Cloud three-dimensional crystals database, as copied in the data set Massive Atomic Diversity"}, "values": {"mean_charges_e": {"Ca": 1.36, "In": -0.29, "Ge": -1.28}, "mean_basin_volumes_Å3": {"Ca": 15.1, "In": 30.3, "Ge": 32.4}}, "ground_state": {"method": "r²SCAN", "program": "our DFT code", "energy_above_hull_meV_per_atom": 5, "magnetic_order": "none"}, "run_times": {"this_property": ["Our DFT code, r²SCAN single point with Bader charges (18 atoms, 225 k-points): 34 s on 16 vCPUs (AMD EPYC)."]}}